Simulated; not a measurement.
{"formula": "Sr6N3HCl2", "space_group": "P-3m1", "property": "refractive index and optical absorption", "method": {"name": "r²SCAN by independent particles, moved to HSE06's gap, without excitons, local fields, phonons or spin–orbit coupling", "program": "dft", "known_error": "In our tests on 54 crystals with direct gaps over 1.2 eV, it missed the refractive index measured below the gap by 3% on average, while Abbe numbers were about a quarter too high, and absorption near the edge was often only half the measured."}, "notes": ["The onsets share the error of HSE06's gap. In our tests on 150 semiconductors to which it gave 1 to 4 eV, HSE06 missed the measured gap by 0.3 eV on average, and was up to about 1 eV too narrow in ionic ones.", "The remaining notes are on the crystal's structure and ground state.", "The gap in r²SCAN is typically 20 to 30% too narrow, by our tests."], "structure": {"cell": {"a": 3.863, "c": 20.376}, "sites": [["Sr", "2c", 0, 0, 0.2806], ["Sr", "2d", "1/3", "2/3", 0.0661], ["Sr", "2d", "1/3", "2/3", 0.5873], ["N", "1a", 0, 0, 0], ["N", "2d", "1/3", "2/3", 0.3464], ["H", "1b", 0, 0, 0.5], ["Cl", "2d", "1/3", "2/3", 0.8267]], "relaxed_in": "r²SCAN", "starting_structure": "a calculated one, made by putting other elements into a structure from the Materials Project or the Crystallography Open Database and relaxing it with the learned potential PET-OMat"}, "values": {"refractive_index_at_long_wavelengths": 2.1, "electronic_permittivity": 4.4, "refractive_index_at_589_nm": 2.22, "refractive_index_at_589_nm_by_polarisation": {"across c": 2.21, "along c": 2.25}, "birefringence_at_long_wavelengths": 0.024, "birefringence_at_589_nm": 0.037, "abbe_number": 9.8, "onset_of_direct_absorption_at_1_per_μm_eV": 2.93, "onset_above_band_gap_eV": 0.03, "onset_of_direct_absorption_at_10_per_μm_eV": 3.45, "direct_absorption_at_589_nm_per_μm": 0, "efficiency_of_an_ideal_solar_cell_0.5_μm_thick_by_direct_absorption_percent": 5.5}, "ground_state": {"method": "r²SCAN", "program": "dft", "energy_above_hull_meV_per_atom": 1, "magnetic_order": "none"}, "notes_on_the_results": {"notes": ["Every transition is moved up by 0.66 eV, which makes the least direct gap 2.89 eV, as in HSE06. That is also its band gap.", "The transition across r²SCAN's least direct gap, at L, is weak: its Kane energy 2|p|²/m is 0.08 eV, as a mean over polarisations (0.12 across c and 0.00 along c). No transition at that point up to 3.0 eV higher has a mean Kane energy of 1 eV.", "The polarisations' onsets lie close together: their spread, from where one reaches 1 per μm to where all do, is 0.02 eV.", "Up to 10 eV, the mean ε₂, smoothed by 0.1 eV, has peaks of 4.9 at 3.9 eV, 3.9 at 6.2 eV and 3.6 at 8.6 eV.", "Sunlight (AM1.5G) offers 2.5 mA/cm² above the band gap of 2.89 eV, of which a film 500 nm thick on a mirror, with no reflection at its front, absorbs 2.3. With only the radiative loss of a perfect absorber with that gap, a film's efficiency would be 5.5%."]}, "run_times": {"this_property": ["HSE06 single point with band energies (12 atoms, 36 k-points, bands at 3 k-points): 15 s on 16 vCPUs (AMD EPYC).", "r²SCAN single point with independent-particle optics (12 atoms, 98 k-points, 125 bands, k·p interpolation between the k-points): 79 s on 4 vCPUs (Intel Xeon).", "r²SCAN single point with independent-particle optics (12 atoms, 98 k-points, 1 k-point for the optics, 51 empty bands): 15 s on 4 vCPUs (AMD EPYC).", "Together these used 10 vCPU-minutes."]}}